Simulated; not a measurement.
{"formula": "SrBi2SnS6", "space_group": "R3", "property": "electric field gradients and quadrupole couplings", "method": {"name": "r²SCAN+rVV10", "program": "dft", "known_error": "In our tests on 74 crystals, 83 quadrupole couplings of various elements lay typically 10% from the measured ones, and within 25% four times in five, though small ones can be far off."}, "notes": ["The gradients are for atoms at rest. Vzz is the tensor's principal value of largest size. A coupling is the size of eQVzz/h, for the isotope's tabulated quadrupole moment Q (Stone, IAEA, INDC(NDS)-0833, 2021, and for Bi arXiv:2503.19488). A site's number counts its element's sites in the structure's order. The gradients are calculated with harder PAW data than usual, which can change the gradients at elements other than Bi by about a tenth.", "Spin–orbit coupling is left out, which can move the gradients at and beside Bi and Sn. In our tests it moved some heavy elements' by next to nothing, and Bi's in Bi₂Se₃ by over half.", "The remaining notes are on the crystal's structure and ground state.", "Without spin–orbit coupling, the gap in r²SCAN+rVV10 of a compound of Pb, Bi or Po can be far wider than the real one, as it is in PbTe and Bi₂Te₃.", "With spin–orbit coupling a gap in r²SCAN+rVV10 is usually too narrow, so it needn't be nearer the real one than the gap without."], "values": {"sites": {"Sr": {"Vzz_1e21_V_per_m2": 2.84, "asymmetry": 0.0, "isotope": "87Sr", "quadrupole_coupling_size_MHz": 21.0, "highest_NQR_line_MHz": 3.49}, "Bi1": {"Vzz_1e21_V_per_m2": 0.23, "asymmetry": 0.0, "Vzz_axis": "along c", "isotope": "209Bi", "quadrupole_coupling_size_MHz": 2.3, "highest_NQR_line_MHz": 0.383}, "Bi2": {"Vzz_1e21_V_per_m2": -3.07, "asymmetry": 0.0, "Vzz_axis": "along c", "isotope": "209Bi", "quadrupole_coupling_size_MHz": 31.4, "highest_NQR_line_MHz": 5.23}, "Sn": {"Vzz_1e21_V_per_m2": -0.159, "asymmetry": 0.0}, "S1": {"Vzz_1e21_V_per_m2": -10.0, "asymmetry": 0.64, "isotope": "33S", "quadrupole_coupling_size_MHz": 16.9, "highest_NQR_line_MHz": 8.99}, "S2": {"Vzz_1e21_V_per_m2": -9.08, "asymmetry": 0.16, "isotope": "33S", "quadrupole_coupling_size_MHz": 15.2, "highest_NQR_line_MHz": 7.66}}}, "structure": {"cell": {"a": 7.027, "c": 18.532}, "sites": [["Sr", "3a", 0, 0, 0], ["Bi", "3a", 0, 0, 0.2047], ["Bi", "3a", 0, 0, 0.7132], ["Sn", "3a", 0, 0, 0.5136], ["S", "9b", 0.0382, 0.3371, 0.1102], ["S", "9b", 0.0629, 0.6836, 0.272]], "relaxed_in": "r²SCAN+rVV10", "starting_structure": "a calculated one from the Alexandria database"}, "ground_state": {"method": "r²SCAN+rVV10", "program": "dft", "energy_above_hull_meV_per_atom": 90, "magnetic_order": "none"}, "notes_on_the_results": {"notes": ["By Löwdin's projections, Bi1's p orbital along the axis of Vzz holds 0.71 electrons, and the two across it 0.70 each on average; Bi2's p orbital along the axis of Vzz holds 0.70 electrons, and the two across it 0.70 each on average. These counts move charge from anions to cations, so they compare only between sites with like neighbours, and to about 0.03 electron. In our tests an imbalance of under 0.2 electron followed the gradient poorly."]}, "run_times": {"this_property": ["r²SCAN+rVV10 single point with electric field gradients (10 atoms, 162 k-points, 800 eV cutoff): 60 s on 4 vCPUs (AMD EPYC).", "r²SCAN+rVV10 single point (10 atoms, 162 k-points): 35 s on 4 vCPUs (AMD EPYC).", "Together these used 6.3 vCPU-minutes."]}}